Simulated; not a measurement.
{"material": "amorphous MgO on AlGaAs₂", "family": "amorphous insulators on silicon, germanium and other cubic channels", "design": {"channel": "AlGaAs2", "host": "Mg", "guest": null, "share": 0.1, "nitrogen": 0}, "what": "one periodic stack of amorphous MgO and AlGaAs₂(001), with two interfaces", "formula": "Al24Ga24Mg83As40O95", "method": "A stack is periodic, with two abrupt interfaces on AlGaAs₂(001), and has no native oxide, interlayer, hydrogen or fixed charge. Both of the channel's faces end in Al and Ga. The insulator has just enough extra anions to take the electrons of the faces' cut bonds. The channel is an unstrained, ordered cell of eight atoms, and not a random alloy. The insulator was melted and quenched between the faces by the learned potential PET-MAD, with every mass set to 25 u, under restraints that keep the channel whole, its back bonds free of anions, the anions apart and the film unpolarised. Then r²SCAN relaxed it for up to about eight steps at one k-point, with the channel's inner planes held, and lined up the two sides by the potentials at their atoms. The insulator's edges are medians over 6 cells of the glass alone, which PET-MAD quenched and r²SCAN relaxed. They are from PBE0 with 1/ε∞ of exact exchange, in one snapshot of PET-MAD's zero-point and 300 K vibrations. The channel's edges are HSE06's at r²SCAN's lattice, with the valence edge raised as spin–orbit coupling raises r²SCAN's. The code is our DFT code, but for the channel's lattice and spin–orbit shift and the glass's ε∞, which are VASP's.", "check_against_measurements": {"summary": "This method failed its check, against internal photoemission from one group on 12 channels and photoemission from seven groups on silicon. Between channels, a change in the insulator's conduction edge over the channel's valence edge was 0.68 eV off (root mean square), where 0.5 was allowed and predicting no change gives 0.70. A change of insulator was 0.69 eV off for electrons, against 0.64, and 0.87 for holes, against 0.92. Without silica, both were about twice as far off as predicting no change. Against internal photoemission, the conduction edges of insulators other than silica lay 0.5 eV too low on silicon, on average, and 0.5 eV too high on germanium. Barriers for holes were 0.7 eV too high on average, and Al₂O₃'s and HfO₂'s on silicon 0.9 to 2.3 eV too high. Nine of the alloy channels weren't compared, SiGe among them. The channel's gap, which the barrier for electrons subtracts, is unchecked, as are the density, the permittivity and the bonds.", "properties": {}}, "caveats": ["The potential feels no long-range field, and it sets where the ions near the interface end up, and so the interface's dipole. Melting eight pairs again in r²SCAN moved their mean barriers by up to 0.7 eV, and the standard errors leave that out.", "A stack has a gap if r²SCAN gives it over 0.3 eV at its one k-point. The others are averaged in, and the mean is unsound if they are the majority.", "By our own rule, a cell is partly crystallised if its cations' strongest Bragg peak is over half a perfect crystal's. Glassy ones have 0.15 to 0.4 of it, and some lie between.", "The hybrid's gaps of these glasses can miss those of real films by about 2 eV either way. Silica's is 9.9 eV against a measured 8.9 (Afanas'ev and Stesmans, 2000)."], "this_stack": {"electron_barrier_ev": 0.716, "hole_barrier_ev": 3.208, "r2scan_gap_at_one_k_point_ev": 2.041}, "mean_of_all_stacks": {"electron_barrier_ev": 0.803, "hole_barrier_ev": 3.122, "percent_with_a_gap": 100.0}, "partly_crystallised": false, "strongest_bragg_peak_of_the_cations": 0.179, "mean_atom_of_the_channel_faces": {"bonds_to_insulator_anions": 2.0, "bonds_to_insulator_cations": 0.438, "bonds_along_the_face": 0.0, "share_with_under_four_bonds": 0.0}, "largest_force_left_ev_angstrom": 0.119, "quench_ps": 14.7, "structure_from_learned_potential": {"lattice_angstrom": [[11.347, 0.0, 0.0], [0.0, 11.347, 0.0], [0.0, 0.0, 32.597]], "sites_fractional": [["Al", 0.9745, 0.9684, 0.4415], ["Ga", 0.27, 0.2657, 0.4364], ["Al", 0.9732, 0.5121, 0.4326], ["Ga", 0.2882, 0.7595, 0.4373], ["Al", 0.4774, 0.9962, 0.4362], ["Ga", 0.7949, 0.2788, 0.4333], ["Al", 0.4694, 0.4723, 0.4414], ["Ga", 0.7584, 0.7675, 0.434], ["As", 0.1284, 0.3885, 0.3957], ["As", 0.3723, 0.1293, 0.3899], ["As", 0.1284, 0.8688, 0.3978], ["As", 0.3825, 0.6161, 0.3925], ["As", 0.6261, 0.3752, 0.3961], ["As", 0.8867, 0.1204, 0.3934], ["As", 0.62, 0.8831, 0.3937], ["As", 0.8639, 0.6337, 0.3869], ["Al", 0.0083, 0.2534, 0.3503], ["Ga", 0.2453, 0.9974, 0.3496], ["Al", 0.004, 0.7535, 0.3488], ["Ga", 0.2492, 0.5015, 0.3482], ["Al", 0.5032, 0.2522, 0.3486], ["Ga", 0.751, 0.0039, 0.3492], ["Al", 0.5037, 0.75, 0.3491], ["Ga", 0.7455, 0.4986, 0.3475], ["As", 0.1246, 0.125, 0.3046], ["As", 0.3754, 0.375, 0.3046], ["As", 0.1246, 0.625, 0.3046], ["As", 0.3754, 0.875, 0.3046], ["As", 0.6246, 0.125, 0.3046], ["As", 0.8754, 0.375, 0.3046], ["As", 0.6246, 0.625, 0.3046], ["As", 0.8754, 0.875, 0.3046], ["Al", 0.0, 0.0, 0.2611], ["Ga", 0.25, 0.25, 0.2611], ["Al", 0.0, 0.5, 0.2611], ["Ga", 0.25, 0.75, 0.2611], ["Al", 0.5, 0.0, 0.2611], ["Ga", 0.75, 0.25, 0.2611], ["Al", 0.5, 0.5, 0.2611], ["Ga", 0.75, 0.75, 0.2611], ["As", 0.1246, 0.375, 0.2176], ["As", 0.3754, 0.125, 0.2176], ["As", 0.1246, 0.875, 0.2176], ["As", 0.3754, 0.625, 0.2176], ["As", 0.6246, 0.375, 0.2176], ["As", 0.8754, 0.125, 0.2176], ["As", 0.6246, 0.875, 0.2176], ["As", 0.8754, 0.625, 0.2176], ["Al", 0.0, 0.25, 0.1741], ["Ga", 0.25, 0.0, 0.1741], ["Al", 0.0, 0.75, 0.1741], ["Ga", 0.25, 0.5, 0.1741], ["Al", 0.5, 0.25, 0.1741], ["Ga", 0.75, 0.0, 0.1741], ["Al", 0.5, 0.75, 0.1741], ["Ga", 0.75, 0.5, 0.1741], ["As", 0.1246, 0.125, 0.1305], ["As", 0.3754, 0.375, 0.1305], ["As", 0.1246, 0.625, 0.1305], ["As", 0.3754, 0.875, 0.1305], ["As", 0.6246, 0.125, 0.1305], ["As", 0.8754, 0.375, 0.1305], ["As", 0.6246, 0.625, 0.1305], ["As", 0.8754, 0.875, 0.1305], ["Al", 0.9984, 0.0036, 0.0868], ["Ga", 0.2465, 0.2485, 0.0855], ["Al", 0.0058, 0.4952, 0.0861], ["Ga", 0.253, 0.7468, 0.0884], ["Al", 0.5028, 0.0008, 0.0855], ["Ga", 0.7477, 0.2517, 0.0861], ["Al", 0.5026, 0.5004, 0.0869], ["Ga", 0.7465, 0.7517, 0.0866], ["As", 0.1179, 0.3633, 0.0379], ["As", 0.3779, 0.1276, 0.0425], ["As", 0.1286, 0.8748, 0.0467], ["As", 0.3788, 0.6263, 0.0436], ["As", 0.6258, 0.3794, 0.0417], ["As", 0.8732, 0.1279, 0.0413], ["As", 0.6248, 0.8758, 0.0384], ["As", 0.8819, 0.6296, 0.0467], ["Al", 0.9686, 0.2555, 0.9894], ["Ga", 0.2666, 0.9821, 0.0028], ["Al", 0.9837, 0.7732, 0.0039], ["Ga", 0.2648, 0.4833, 0.0032], ["Al", 0.4753, 0.2784, 0.9991], ["Ga", 0.7708, 0.9862, 0.9962], ["Al", 0.4809, 0.7651, 0.996], ["Ga", 0.776, 0.4922, 0.0039], ["Mg", 0.1348, 0.8661, 0.8776], ["O", 0.9884, 0.2109, 0.623], ["O", 0.7532, 0.2208, 0.6951], ["Mg", 0.4987, 0.9166, 0.6003], ["O", 0.3214, 0.2759, 0.9008], ["O", 0.7423, 0.0346, 0.9406], ["O", 0.8514, 0.0014, 0.6351], ["O", 0.2117, 0.2106, 0.4847], ["O", 0.826, 0.3648, 0.8876], ["O", 0.3715, 0.8645, 0.6366], ["O", 0.4436, 0.4827, 0.725], ["Mg", 0.3318, 0.6999, 0.8557], ["Mg", 0.9565, 0.4067, 0.8509], ["Mg", 0.7414, 0.9249, 0.6752], ["O", 0.5342, 0.2049, 0.9585], ["O", 0.397, 0.4582, 0.5687], ["O", 0.738, 0.2257, 0.4837], ["O", 0.6328, 0.2075, 0.8816], ["Mg", 0.9976, 0.4694, 0.7552], ["O", 0.8884, 0.4006, 0.6623], ["Mg", 0.1361, 0.6274, 0.5101], ["Mg", 0.39, 0.0797, 0.7592], ["O", 0.9769, 0.1707, 0.9428], ["O", 0.5079, 0.5457, 0.485], ["O", 0.53, 0.8851, 0.5416], ["Mg", 0.1185, 0.2892, 0.5284], ["Mg", 0.4209, 0.8444, 0.9167], ["O", 0.8704, 0.1153, 0.8654], ["O", 0.0798, 0.2883, 0.8451], ["Mg", 0.5303, 0.5169, 0.6047], ["Mg", 0.1875, 0.03, 0.808], ["Mg", 0.4483, 0.4763, 0.8409], ["O", 0.7228, 0.2729, 0.5981], ["O", 0.2322, 0.5563, 0.9521], ["Mg", 0.5842, 0.0619, 0.5358], ["Mg", 0.2487, 0.3375, 0.8496], ["Mg", 0.182, 0.8244, 0.5664], ["O", 0.8808, 0.8566, 0.4571], ["Mg", 0.6513, 0.7928, 0.8419], ["Mg", 0.0335, 0.1513, 0.8774], ["O", 0.1395, 0.4158, 0.6219], ["Mg", 0.1463, 0.6045, 0.8948], ["Mg", 0.5611, 0.2366, 0.4757], ["O", 0.9447, 0.3015, 0.7496], ["Mg", 0.824, 0.9649, 0.8906], ["Mg", 0.7309, 0.348, 0.6506], ["Mg", 0.5955, 0.1638, 0.7003], ["O", 0.7713, 0.7494, 0.6903], ["O", 0.2425, 0.3193, 0.6974], ["O", 0.8906, 0.4912, 0.8044], ["O", 0.2633, 0.9617, 0.5414], ["O", 0.5269, 0.7288, 0.9465], ["Mg", 0.3741, 0.6306, 0.7054], ["Mg", 0.4128, 0.6045, 0.5325], ["Mg", 0.6538, 0.7717, 0.5359], ["Mg", 0.0633, 0.766, 0.7928], ["O", 0.4129, 0.7817, 0.7284], ["Mg", 0.9366, 0.2505, 0.6843], ["O", 0.5392, 0.072, 0.7996], ["O", 0.1208, 0.4629, 0.5322], ["Mg", 0.3019, 0.3311, 0.759], ["O", 0.0904, 0.8697, 0.6161], ["O", 0.8239, 0.0024, 0.7548], ["O", 0.2377, 0.6229, 0.6708], ["O", 0.5268, 0.0712, 0.4785], ["O", 0.1849, 0.7018, 0.7576], ["Mg", 0.7534, 0.4159, 0.7775], ["O", 0.6897, 0.5398, 0.7379], ["O", 0.1147, 0.8708, 0.7045], ["O", 0.0474, 0.7168, 0.9595], ["Mg", 0.2233, 0.7302, 0.9624], ["Mg", 0.1525, 0.4699, 0.6773], ["Mg", 0.6453, 0.7099, 0.649], ["O", 0.0118, 0.0424, 0.4863], ["O", 0.4066, 0.3402, 0.4627], ["O", 0.7156, 0.2463, 0.7912], ["Mg", 0.0826, 0.2671, 0.7833], ["Mg", 0.7726, 0.9212, 0.5902], ["O", 0.4375, 0.0146, 0.9009], ["O", 0.3194, 0.0059, 0.7101], ["Mg", 0.3387, 0.6962, 0.6285], ["O", 0.4859, 0.6253, 0.6538], ["Mg", 0.2268, 0.496, 0.5799], ["O", 0.972, 0.8837, 0.9], ["Mg", 0.8407, 0.1508, 0.5996], ["O", 0.8803, 0.3774, 0.9781], ["O", 0.641, 0.8677, 0.6273], ["O", 0.5993, 0.992, 0.7073], ["Mg", 0.4481, 0.9794, 0.841], ["O", 0.2897, 0.7082, 0.4925], ["Mg", 0.869, 0.6324, 0.838], ["O", 0.3318, 0.9341, 0.7957], ["Mg", 0.7581, 0.7057, 0.7486], ["Mg", 0.8706, 0.5712, 0.6685], ["Mg", 0.8082, 0.2053, 0.9128], ["O", 0.8877, 0.7482, 0.7935], ["O", 0.03, 0.1089, 0.6999], ["O", 0.2214, 0.1662, 0.771], ["O", 0.3725, 0.8956, 0.4532], ["O", 0.1499, 0.7093, 0.8412], ["O", 0.8947, 0.3937, 0.4531], ["Mg", 0.4109, 0.3407, 0.6895], ["O", 0.93, 0.5891, 0.6105], ["Mg", 0.5381, 0.2612, 0.7906], ["O", 0.7518, 0.6969, 0.8791], ["Mg", 0.9712, 0.4105, 0.6103], ["O", 0.5292, 0.4565, 0.8968], ["Mg", 0.9062, 0.7426, 0.5045], ["Mg", 0.9988, 0.9727, 0.7325], ["O", 0.2629, 0.7721, 0.9058], ["O", 0.1612, 0.4286, 0.7789], ["Mg", 0.1114, 0.7003, 0.7023], ["Mg", 0.3069, 0.0823, 0.5852], ["Mg", 0.4515, 0.7839, 0.7867], ["Mg", 0.7103, 0.122, 0.8343], ["Mg", 0.4926, 0.2826, 0.9077], ["Mg", 0.7751, 0.5895, 0.5826], ["O", 0.0491, 0.94, 0.7916], ["O", 0.6266, 0.7844, 0.7812], ["O", 0.477, 0.8075, 0.8546], ["Mg", 0.3801, 0.318, 0.5322], ["O", 0.2489, 0.237, 0.5659], ["Mg", 0.2846, 0.1025, 0.911], ["Mg", 0.8797, 0.4728, 0.9281], ["Mg", 0.2287, 0.5798, 0.7963], ["O", 0.4055, 0.6185, 0.8049], ["O", 0.9921, 0.5951, 0.4773], ["O", 0.7281, 0.7044, 0.4859], ["O", 0.5927, 0.6242, 0.5606], ["O", 0.811, 0.7688, 0.5645], ["Mg", 0.8741, 0.1278, 0.5095], ["O", 0.6954, 0.5399, 0.6383], ["Mg", 0.5404, 0.5487, 0.7703], ["Mg", 0.5831, 0.079, 0.9244], ["Mg", 0.6332, 0.6172, 0.9197], ["O", 0.4823, 0.0865, 0.5915], ["Mg", 0.4541, 0.9081, 0.6896], ["Mg", 0.9411, 0.4433, 0.5116], ["O", 0.7665, 0.5757, 0.9544], ["Mg", 0.1769, 0.0503, 0.4996], ["O", 0.7316, 0.9445, 0.8401], ["O", 0.281, 0.6705, 0.5735], ["O", 0.9023, 0.8925, 0.9835], ["Mg", 0.6627, 0.556, 0.5059], ["Mg", 0.9752, 0.7468, 0.5924], ["O", 0.5436, 0.3454, 0.6518], ["Mg", 0.5529, 0.2422, 0.5975], ["O", 0.3831, 0.3886, 0.9799], ["Mg", 0.587, 0.5078, 0.6878], ["Mg", 0.3813, 0.8678, 0.5116], ["Mg", 0.736, 0.3097, 0.5393], ["O", 0.355, 0.8505, 0.9812], ["Mg", 0.8196, 0.179, 0.7492], ["Mg", 0.0226, 0.0372, 0.6403], ["O", 0.2068, 0.0901, 0.6376], ["Mg", 0.2034, 0.1414, 0.7013], ["O", 0.7853, 0.4766, 0.5362], ["O", 0.1704, 0.0413, 0.8681], ["Mg", 0.1591, 0.247, 0.6185], ["O", 0.0131, 0.5629, 0.7062], ["Mg", 0.6704, 0.3778, 0.8641], ["Mg", 0.0195, 0.992, 0.9505], ["Mg", 0.2576, 0.8612, 0.7419], ["O", 0.0503, 0.7526, 0.5382], ["O", 0.2824, 0.5141, 0.8675], ["O", 0.4644, 0.2285, 0.7341], ["O", 0.9413, 0.2743, 0.5365], ["O", 0.3883, 0.333, 0.8128], ["Mg", 0.8771, 0.9223, 0.8052], ["O", 0.19, 0.0245, 0.9555], ["O", 0.9741, 0.567, 0.8882], ["Mg", 0.9094, 0.722, 0.9188], ["O", 0.7643, 0.0571, 0.5519], ["Mg", 0.2175, 0.9233, 0.6567], ["Mg", 0.3417, 0.4493, 0.9229], ["O", 0.5496, 0.263, 0.5359], ["O", 0.6069, 0.4465, 0.8134], ["Mg", 0.6492, 0.9591, 0.7651]]}, "structure_after_r2scan": {"lattice_angstrom": [[11.347, 0.0, 0.0], [0.0, 11.347, 0.0], [0.0, 0.0, 32.597]], "sites_fractional": [["Al", 0.9734, 0.9693, 0.4407], ["Ga", 0.2699, 0.2655, 0.4365], ["Al", 0.9744, 0.5124, 0.4324], ["Ga", 0.2879, 0.7604, 0.4373], ["Al", 0.4775, 0.9963, 0.436], ["Ga", 0.7938, 0.2801, 0.4336], ["Al", 0.4696, 0.472, 0.441], ["Ga", 0.7584, 0.767, 0.4341], ["As", 0.1293, 0.388, 0.3959], ["As", 0.371, 0.1295, 0.3902], ["As", 0.1285, 0.8691, 0.3979], ["As", 0.3813, 0.6168, 0.3925], ["As", 0.6268, 0.3761, 0.3957], ["As", 0.884, 0.1219, 0.3934], ["As", 0.6205, 0.8827, 0.3939], ["As", 0.8638, 0.6346, 0.3871], ["Al", 0.0073, 0.2528, 0.3506], ["Ga", 0.2454, 0.9971, 0.3498], ["Al", 0.004, 0.7535, 0.349], ["Ga", 0.2498, 0.5017, 0.3481], ["Al", 0.503, 0.2518, 0.349], ["Ga", 0.7509, 0.0036, 0.3493], ["Al", 0.5035, 0.7497, 0.3495], ["Ga", 0.746, 0.4993, 0.3476], ["As", 0.1246, 0.125, 0.3046], ["As", 0.3754, 0.375, 0.3046], ["As", 0.1246, 0.625, 0.3046], ["As", 0.3754, 0.875, 0.3046], ["As", 0.6246, 0.125, 0.3046], ["As", 0.8754, 0.375, 0.3046], ["As", 0.6246, 0.625, 0.3046], ["As", 0.8754, 0.875, 0.3046], ["Al", 0.0, 0.0, 0.2611], ["Ga", 0.25, 0.25, 0.2611], ["Al", 0.0, 0.5, 0.2611], ["Ga", 0.25, 0.75, 0.2611], ["Al", 0.5, 0.0, 0.2611], ["Ga", 0.75, 0.25, 0.2611], ["Al", 0.5, 0.5, 0.2611], ["Ga", 0.75, 0.75, 0.2611], ["As", 0.1246, 0.375, 0.2176], ["As", 0.3754, 0.125, 0.2176], ["As", 0.1246, 0.875, 0.2176], ["As", 0.3754, 0.625, 0.2176], ["As", 0.6246, 0.375, 0.2176], ["As", 0.8754, 0.125, 0.2176], ["As", 0.6246, 0.875, 0.2176], ["As", 0.8754, 0.625, 0.2176], ["Al", 0.0, 0.25, 0.1741], ["Ga", 0.25, 0.0, 0.1741], ["Al", 0.0, 0.75, 0.1741], ["Ga", 0.25, 0.5, 0.1741], ["Al", 0.5, 0.25, 0.1741], ["Ga", 0.75, 0.0, 0.1741], ["Al", 0.5, 0.75, 0.1741], ["Ga", 0.75, 0.5, 0.1741], ["As", 0.1246, 0.125, 0.1305], ["As", 0.3754, 0.375, 0.1305], ["As", 0.1246, 0.625, 0.1305], ["As", 0.3754, 0.875, 0.1305], ["As", 0.6246, 0.125, 0.1305], ["As", 0.8754, 0.375, 0.1305], ["As", 0.6246, 0.625, 0.1305], ["As", 0.8754, 0.875, 0.1305], ["Al", 0.9984, 0.0026, 0.0862], ["Ga", 0.2468, 0.2473, 0.0853], ["Al", 0.0062, 0.4941, 0.0858], ["Ga", 0.2534, 0.746, 0.0882], ["Al", 0.5027, 1.0, 0.085], ["Ga", 0.749, 0.2502, 0.0858], ["Al", 0.5036, 0.4991, 0.0864], ["Ga", 0.7474, 0.7506, 0.0865], ["As", 0.1164, 0.3599, 0.0373], ["As", 0.3754, 0.1245, 0.042], ["As", 0.1263, 0.8706, 0.0462], ["As", 0.3777, 0.6241, 0.0431], ["As", 0.6258, 0.3759, 0.0411], ["As", 0.872, 0.125, 0.0403], ["As", 0.6231, 0.8718, 0.0379], ["As", 0.8808, 0.6271, 0.0462], ["Al", 0.9681, 0.2515, 0.9885], ["Ga", 0.2644, 0.9779, 0.002], ["Al", 0.982, 0.769, 0.0026], ["Ga", 0.2637, 0.4805, 0.0026], ["Al", 0.4743, 0.2749, 0.9987], ["Ga", 0.769, 0.9825, 0.9954], ["Al", 0.4791, 0.7618, 0.9953], ["Ga", 0.7761, 0.4888, 0.0031], ["Mg", 0.132, 0.8617, 0.8776], ["O", 0.9871, 0.2099, 0.6229], ["O", 0.7505, 0.2182, 0.6949], ["Mg", 0.497, 0.9159, 0.6003], ["O", 0.3184, 0.2713, 0.9006], ["O", 0.7395, 0.0292, 0.9398], ["O", 0.8497, 0.0005, 0.6351], ["O", 0.2103, 0.2104, 0.4846], ["O", 0.8237, 0.3601, 0.8871], ["O", 0.3694, 0.8638, 0.6364], ["O", 0.4416, 0.4806, 0.7249], ["Mg", 0.3293, 0.696, 0.8555], ["Mg", 0.9537, 0.4022, 0.8504], ["Mg", 0.7398, 0.9235, 0.6752], ["O", 0.5317, 0.201, 0.958], ["O", 0.3958, 0.4574, 0.5687], ["O", 0.7377, 0.2264, 0.4837], ["O", 0.6297, 0.2026, 0.8809], ["Mg", 0.9947, 0.4668, 0.755], ["O", 0.8858, 0.3989, 0.6624], ["Mg", 0.1352, 0.6279, 0.5105], ["Mg", 0.3872, 0.0766, 0.7592], ["O", 0.9733, 0.1657, 0.9421], ["O", 0.5067, 0.5455, 0.4846], ["O", 0.5284, 0.885, 0.5414], ["Mg", 0.1178, 0.2886, 0.5287], ["Mg", 0.4182, 0.8407, 0.9164], ["O", 0.8678, 0.1101, 0.8646], ["O", 0.0767, 0.2837, 0.8448], ["Mg", 0.5287, 0.5162, 0.6048], ["Mg", 0.1854, 0.0267, 0.8082], ["Mg", 0.4455, 0.4719, 0.8407], ["O", 0.7212, 0.2722, 0.5982], ["O", 0.2308, 0.5527, 0.9515], ["Mg", 0.5826, 0.0621, 0.5358], ["Mg", 0.2457, 0.3329, 0.8496], ["Mg", 0.1809, 0.8244, 0.5667], ["O", 0.8813, 0.8563, 0.4563], ["Mg", 0.6478, 0.7879, 0.8412], ["Mg", 0.0305, 0.1465, 0.8771], ["O", 0.1381, 0.4152, 0.622], ["Mg", 0.1439, 0.6011, 0.8945], ["Mg", 0.5607, 0.2372, 0.476], ["O", 0.9423, 0.2985, 0.7494], ["Mg", 0.8207, 0.9598, 0.8898], ["Mg", 0.7284, 0.3467, 0.6509], ["Mg", 0.5935, 0.1608, 0.701], ["O", 0.7702, 0.7479, 0.6898], ["O", 0.2406, 0.3176, 0.6975], ["O", 0.8875, 0.4869, 0.8041], ["O", 0.262, 0.9617, 0.5414], ["O", 0.5239, 0.7244, 0.9458], ["Mg", 0.3721, 0.6283, 0.7054], ["Mg", 0.4122, 0.6035, 0.5325], ["Mg", 0.6524, 0.7713, 0.5362], ["Mg", 0.0615, 0.7624, 0.7924], ["O", 0.4106, 0.7791, 0.7281], ["Mg", 0.9341, 0.2485, 0.6843], ["O", 0.5367, 0.0668, 0.7991], ["O", 0.1216, 0.4624, 0.532], ["Mg", 0.2996, 0.3278, 0.7592], ["O", 0.0887, 0.8704, 0.6159], ["O", 0.8217, 0.9983, 0.7545], ["O", 0.2359, 0.6215, 0.6706], ["O", 0.5265, 0.0719, 0.4782], ["O", 0.1838, 0.6985, 0.7575], ["Mg", 0.7506, 0.4109, 0.7772], ["O", 0.6877, 0.5356, 0.7374], ["O", 0.1127, 0.8684, 0.7044], ["O", 0.0454, 0.7132, 0.9582], ["Mg", 0.2211, 0.7266, 0.9621], ["Mg", 0.1509, 0.4685, 0.6776], ["Mg", 0.6433, 0.7093, 0.6491], ["O", 0.0108, 0.0422, 0.4857], ["O", 0.4061, 0.3405, 0.4623], ["O", 0.7125, 0.2411, 0.7906], ["Mg", 0.0801, 0.2638, 0.7831], ["Mg", 0.771, 0.9208, 0.5903], ["O", 0.4345, 0.0109, 0.9007], ["O", 0.317, 0.0033, 0.7102], ["Mg", 0.3368, 0.6957, 0.6286], ["O", 0.4839, 0.6246, 0.6537], ["Mg", 0.2258, 0.496, 0.5803], ["O", 0.9684, 0.8782, 0.8994], ["Mg", 0.8393, 0.1503, 0.5998], ["O", 0.8785, 0.3726, 0.9774], ["O", 0.6394, 0.8667, 0.627], ["O", 0.5969, 0.9891, 0.7073], ["Mg", 0.4462, 0.9753, 0.8409], ["O", 0.2892, 0.7072, 0.4922], ["Mg", 0.8668, 0.6283, 0.8376], ["O", 0.3295, 0.9307, 0.7958], ["Mg", 0.7564, 0.7016, 0.748], ["Mg", 0.869, 0.5697, 0.6684], ["Mg", 0.8054, 0.2001, 0.912], ["O", 0.8858, 0.7436, 0.793], ["O", 0.0282, 0.1076, 0.7003], ["O", 0.2191, 0.163, 0.7712], ["O", 0.3718, 0.8963, 0.4528], ["O", 0.1473, 0.7057, 0.8409], ["O", 0.8946, 0.3949, 0.4526], ["Mg", 0.409, 0.3385, 0.6899], ["O", 0.9287, 0.5888, 0.6103], ["Mg", 0.5351, 0.2559, 0.7908], ["O", 0.7485, 0.6913, 0.8782], ["Mg", 0.9697, 0.4097, 0.6109], ["O", 0.5271, 0.4516, 0.8963], ["Mg", 0.9054, 0.7431, 0.5043], ["Mg", 0.9971, 0.9707, 0.7325], ["O", 0.2607, 0.7682, 0.9055], ["O", 0.1583, 0.4254, 0.7786], ["Mg", 0.1097, 0.6977, 0.7025], ["Mg", 0.3053, 0.0807, 0.5858], ["Mg", 0.449, 0.78, 0.7865], ["Mg", 0.7074, 0.1168, 0.8337], ["Mg", 0.4898, 0.2781, 0.9073], ["Mg", 0.7736, 0.5892, 0.5828], ["O", 0.0473, 0.9366, 0.7913], ["O", 0.6242, 0.7796, 0.7804], ["O", 0.474, 0.8035, 0.8542], ["Mg", 0.3796, 0.3167, 0.5325], ["O", 0.248, 0.2353, 0.5661], ["Mg", 0.2813, 0.0982, 0.9111], ["Mg", 0.8779, 0.4683, 0.9276], ["Mg", 0.2264, 0.576, 0.7963], ["O", 0.4032, 0.6145, 0.8047], ["O", 0.9918, 0.5953, 0.477], ["O", 0.7267, 0.7045, 0.4859], ["O", 0.5916, 0.6233, 0.5604], ["O", 0.8099, 0.7688, 0.5644], ["Mg", 0.8735, 0.1277, 0.5095], ["O", 0.6935, 0.539, 0.6382], ["Mg", 0.5388, 0.5451, 0.7703], ["Mg", 0.5802, 0.0749, 0.9241], ["Mg", 0.6302, 0.6125, 0.9192], ["O", 0.4806, 0.0856, 0.5914], ["Mg", 0.4512, 0.9062, 0.6898], ["Mg", 0.9406, 0.4433, 0.5114], ["O", 0.7645, 0.5715, 0.9535], ["Mg", 0.1759, 0.0498, 0.4993], ["O", 0.7286, 0.9391, 0.8393], ["O", 0.2803, 0.6706, 0.5733], ["O", 0.8983, 0.8867, 0.9825], ["Mg", 0.6613, 0.5557, 0.5058], ["Mg", 0.9739, 0.7471, 0.5926], ["O", 0.5407, 0.3447, 0.6517], ["Mg", 0.5516, 0.2411, 0.5977], ["O", 0.3815, 0.3849, 0.9796], ["Mg", 0.5843, 0.5062, 0.6877], ["Mg", 0.3798, 0.8679, 0.5113], ["Mg", 0.7363, 0.3096, 0.5397], ["O", 0.3532, 0.8467, 0.9807], ["Mg", 0.8179, 0.175, 0.7489], ["Mg", 0.0206, 0.0366, 0.6409], ["O", 0.2048, 0.0892, 0.6379], ["Mg", 0.2015, 0.1394, 0.7018], ["O", 0.7845, 0.4769, 0.5361], ["O", 0.1675, 0.0368, 0.8681], ["Mg", 0.1576, 0.2464, 0.6188], ["O", 0.0109, 0.5608, 0.7061], ["Mg", 0.668, 0.3728, 0.8637], ["Mg", 0.0155, 0.9867, 0.95], ["Mg", 0.2557, 0.8585, 0.742], ["O", 0.0491, 0.753, 0.5383], ["O", 0.2798, 0.5097, 0.8673], ["O", 0.4618, 0.2255, 0.7342], ["O", 0.9408, 0.2743, 0.536], ["O", 0.3856, 0.3284, 0.8128], ["Mg", 0.875, 0.9175, 0.8047], ["O", 0.1859, 0.019, 0.955], ["O", 0.9719, 0.5626, 0.8874], ["Mg", 0.9056, 0.7169, 0.9185], ["O", 0.7628, 0.0568, 0.5518], ["Mg", 0.2157, 0.9225, 0.6569], ["Mg", 0.34, 0.4448, 0.9226], ["O", 0.5492, 0.2626, 0.5361], ["O", 0.6038, 0.4414, 0.813], ["Mg", 0.6474, 0.9544, 0.765]]}, "definitions": "The barrier for holes is the channel's valence edge less the insulator's, and that for electrons is the insulator's conduction edge less the channel's. By our own rule, the glass's valence edge passes over one filled level for every 20 anions, which in oxides usually puts it 0.2 to 0.7 eV under the highest, and with nitrogen can put it further. Its conduction edge passes over up to as many empty levels that are spread over fewer than ten atoms.", "run_times": ["r²SCAN and HSE06 on the channel's crystal in our DFT code (8 atoms): 41 s on 16 vCPUs (AMD EPYC).", "melt, quench and vibrations of the glass with PET-MAD, 6 runs (132 atoms): 2,167 to 2,276 s each on 4 vCPUs (AMD EPYC).", "r²SCAN relaxation of the glass in our DFT code, 6 runs (132 atoms): 111 to 925 s each on 16 vCPUs (AMD EPYC, Intel Xeon).", "levels of the glass in our DFT code, once with HSE06 and twice with dielectric-dependent PBE0, 6 runs (132 atoms): 323 to 548 s each on 16 vCPUs (AMD EPYC).", "melt and quench of the insulator on the channel with PET-MAD, 10 runs (266 atoms): 549 to 1,612 s each on 16 vCPUs (AMD EPYC, Intel Xeon).", "r²SCAN relaxation of the stack in our DFT code, 10 runs (266 atoms): 168 to 747 s each on 16 vCPUs (AMD EPYC, Intel Xeon)."]}